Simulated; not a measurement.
{"material": "amorphous SiO₂/largely crystalline HfO₂ with an oxide layer of U, at 10.9×10¹⁴ cations/cm²", "family": "thinner and thicker dipole layers between amorphous silica and largely crystalline hafnia", "design": {"dopant": "U", "codopant": null, "share": 50, "cations": 12}, "added_cations_1e14_per_cm2": {"U": 10.88}, "method": "Learned potentials made this structure. NEP89 quenched the two films, and PET-MAD relaxed them, and then, with every mass set to 25 u, melted the middle of the stack at 5000 K, held it at 3200 K for 4.5 ps, cooled it to 1400 K in 9 ps and then to 100 K, and relaxed it. r²SCAN at 500 eV (PAW, Γ point, dipole correction) then relaxed it for up to 12 steps, towards 0.12 eV/Å. Atoms tagged 0 stayed where the potentials put them, and those tagged 2 moved as one body. The undoped stacks' and crystalline oxides' values were calculated beforehand in the DFT code, with the same PAW files. A threshold shift is the vacuum step of a blank, which is the same stack with a layer of HfO₂, less this stack's. The blank's layer has as many cations as this one. What HSE06 adds to the blank is taken from a blank with eight. No cell was tested for whether bonds still join the silica to the hafnia.", "check_against_measurements": "At this dose the method failed its check. With La, Al and Y, mean shifts from the blank were 0.37 V off, where predicting no shift gives 0.29, though the three came out in the measured order. From the stack with no layer, which wasn't the check's zero, they were 0.20 V off. The measured values were interpolated or scaled from other doses, and the other elements and quantities are unchecked at this one. No measured shift was compared for U.", "limits": "There is no silicon channel, gate metal or fixed charge, and the layer was put at the interface by hand. The potentials have no explicit long-range electrostatics. PET-MAD's energies favour large dipoles more than r²SCAN's do, so it probably exaggerates differences between layers. The slab's free faces can set its gap. The melt's height is fixed by an assumed volume for each oxide, which the added thickness mostly repeats.", "note": "This is one small glass. Its step scatters from glass to glass by 0.6 to 1.2 V, depending on the layer, so only the mean of many is a prediction. A state's shares are as the DFT code divides it among the atoms, and another division would give other shares.", "zero_of_the_shifts": "The blank only adds HfO₂ to HfO₂, which should shift nothing, yet its vacuum step lies 0.41 ± 0.05 V from that of the stack with no layer, for an unknown cause. So the zero of these shifts is unsure by about that much, and those from the blank were mostly more negative than the measured ones. This layer's mean shift is negative from the blank and positive from the stack with no layer, so the calculation doesn't show which way it moves a threshold.", "threshold_shift_of_all_cells_V": {"mean": -0.301, "standard_error": 0.068, "cells": 117, "mean_from_the_stack_with_no_layer": 0.096}, "r2SCAN": {"vacuum_step_hafnia_less_silica_eV": -2.136, "slab_gap_eV": 1.306, "highest_filled_state_shares": {"O": 0.8, "Si": 0.02, "Hf": 0.0, "U": 0.18}, "lowest_empty_state_shares": {"O": 0.13, "Si": 0.0, "Hf": 0.01, "U": 0.87}, "threshold_shift_V": 0.36, "largest_force_left_eV_per_angstrom": 1.057, "dopants": {"U": {"effective_coordination_number": 4.37, "oxygen_bond_angstrom": 1.987, "share_of_its_oxygens_on_Si": 0.09, "share_of_its_oxygens_on_Hf": 0.47}}, "Si_O_Si_bridges": 46, "oxygens_on_one_Si": 4, "O_O_bonds": 0}, "structure_from_the_learned_potentials": {"cell_angstrom": [10.5, 10.5, 33.0], "elements": "O Si O Si O O O O O O Si O Si O O O O Si O Si O O O Si O O Si O O O O Si Si Si O O Si O Si O O O O O O O Si Si Si O Si O Si Si O Si O O O O Si O Si Si O O O O O O Si O O Hf O O O O O O O Hf O O Hf O O Hf Hf Hf Hf O O O O O Hf O O O O O Hf O Hf Hf Hf O Hf O Hf Hf O O O Hf O Hf Hf O O O O Hf O O O O O O Hf O O Hf O O Hf O O Hf Hf O O O O O U O O O U O O U O O O O O U O O O O O O U O O O O U U O O O O U O O O O U U O U O O O O O U", "tags": "100011000101101101011011100110011111000111001110001001111000010000000100112112122211122211122211212112212121122112112112212212222112221121122211111111111111111111111111111111111111111111111111", "positions_angstrom": [[1.105, 3.206, 10.476], [8.499, 0.38, 6.652], [6.005, 5.307, 8.245], [9.253, 5.872, 7.188], [5.655, 0.739, 12.204], [6.991, 4.023, 10.167], [2.183, 1.842, 8.433], [8.112, 10.235, 8.096], [0.698, 2.908, 6.513], [6.334, 9.153, 9.84], [9.8, 2.844, 7.36], [3.884, 6.09, 11.484], [1.005, 1.868, 9.562], [5.594, 0.103, 7.626], [2.921, 3.757, 12.274], [7.634, 2.406, 12.03], [1.512, 9.627, 8.102], [7.162, 8.853, 11.264], [10.091, 1.973, 8.696], [9.292, 7.061, 10.024], [4.398, 3.977, 10.038], [7.318, 10.379, 5.64], [6.687, 1.2, 9.794], [4.174, 4.499, 11.572], [8.027, 10.253, 11.46], [7.854, 5.862, 6.355], [1.434, 7.113, 6.338], [0.348, 9.68, 12.594], [2.716, 8.075, 10.004], [1.994, 0.681, 6.073], [9.397, 4.352, 7.726], [0.385, 8.148, 12.084], [1.339, 0.45, 12.225], [1.349, 3.352, 12.082], [9.975, 6.986, 12.892], [7.974, 7.523, 10.829], [5.011, 2.874, 6.438], [5.503, 6.865, 6.137], [4.252, 7.87, 6.145], [9.714, 5.618, 10.627], [1.866, 7.528, 12.342], [1.194, 0.616, 10.579], [9.069, 6.907, 8.451], [4.816, 9.271, 5.429], [10.446, 8.1, 10.513], [10.282, 7.67, 21.763], [7.095, 3.918, 11.794], [2.5, 8.381, 8.494], [2.096, 2.129, 6.829], [8.59, 2.023, 6.63], [3.2, 7.535, 11.426], [5.71, 4.23, 5.856], [5.738, 3.947, 9.121], [9.671, 5.469, 12.238], [8.166, 4.9, 12.573], [7.028, 1.046, 11.393], [0.397, 4.523, 12.671], [1.685, 7.072, 7.958], [0.053, 6.23, 6.22], [9.991, 10.393, 6.346], [1.025, 9.971, 6.572], [6.652, 2.944, 15.169], [6.66, 10.376, 8.808], [6.28, 5.552, 6.644], [3.852, 8.416, 7.612], [5.303, 1.534, 5.556], [3.381, 3.003, 6.404], [5.571, 2.79, 7.982], [1.128, 8.597, 5.743], [2.786, 0.133, 12.834], [5.718, 0.02, 6.003], [2.946, 6.941, 5.652], [0.946, 5.288, 15.814], [5.784, 6.501, 19.554], [6.43, 9.114, 25.751], [5.999, 2.02, 17.922], [4.777, 2.434, 23.417], [6.428, 3.867, 25.752], [1.198, 2.414, 23.322], [8.18, 3.541, 27.563], [8.18, 8.793, 27.564], [4.678, 4.982, 26.046], [4.844, 7.696, 23.412], [1.817, 6.448, 19.386], [1.198, 3.476, 21.526], [9.929, 9.116, 25.747], [1.186, 1.099, 27.511], [8.178, 10.23, 26.038], [2.951, 1.313, 23.397], [4.638, 8.913, 21.803], [6.567, 0.892, 19.588], [9.932, 1.141, 25.556], [4.68, 1.099, 27.51], [2.926, 3.868, 25.753], [8.314, 5.23, 23.87], [0.931, 1.942, 12.774], [4.68, 10.229, 26.038], [4.504, 5.186, 23.8], [1.177, 3.539, 27.571], [3.506, 2.123, 18.87], [8.436, 2.236, 19.505], [6.429, 6.392, 25.561], [2.928, 7.645, 27.142], [8.049, 2.504, 23.509], [2.928, 2.392, 27.138], [6.529, 6.545, 23.38], [9.929, 2.395, 27.139], [0.003, 8.695, 15.427], [1.21, 9.064, 22.311], [1.175, 8.792, 27.565], [1.179, 4.98, 26.045], [9.938, 1.194, 23.398], [4.484, 7.95, 20.038], [2.932, 1.145, 25.55], [0.511, 4.16, 19.657], [2.82, 6.457, 23.442], [4.675, 3.539, 27.566], [8.405, 8.725, 21.563], [4.439, 4.042, 21.986], [9.932, 3.864, 25.752], [8.172, 1.102, 27.508], [1.19, 10.486, 23.891], [1.185, 6.352, 27.514], [1.178, 10.232, 26.037], [6.593, 2.141, 21.365], [2.934, 6.395, 25.558], [2.928, 9.12, 25.756], [9.929, 6.391, 25.561], [8.181, 6.351, 27.516], [7.901, 9.928, 19.976], [10.033, 6.449, 23.444], [6.427, 1.142, 25.552], [4.68, 8.789, 27.564], [6.43, 7.643, 27.143], [9.431, 3.775, 14.857], [8.211, 7.717, 23.367], [9.929, 7.647, 27.14], [2.967, 10.354, 22.002], [9.888, 10.186, 22.05], [6.427, 2.394, 27.136], [8.181, 4.981, 26.043], [4.679, 6.349, 27.52], [6.435, 4.736, 22.338], [4.662, 10.464, 23.904], [4.835, 0.11, 20.202], [2.803, 7.824, 21.926], [9.964, 2.345, 18.376], [4.522, 6.607, 17.957], [8.909, 7.612, 19.86], [7.204, 7.451, 18.144], [6.416, 1.093, 23.346], [9.764, 2.542, 21.783], [6.827, 10.195, 17.804], [2.727, 7.871, 18.557], [1.161, 5.261, 23.979], [8.519, 2.401, 16.907], [6.595, 5.269, 16.525], [2.449, 7.445, 16.542], [1.17, 7.776, 23.854], [4.702, 9.762, 13.36], [2.642, 4.968, 21.937], [10.079, 5.054, 21.833], [4.249, 8.701, 11.717], [5.877, 8.134, 15.942], [6.514, 9.92, 22.151], [1.697, 9.549, 20.003], [8.102, 4.494, 15.778], [3.078, 2.474, 21.556], [7.742, 0.138, 15.228], [4.966, 4.898, 20.271], [0.928, 2.14, 17.377], [9.99, 5.92, 19.449], [2.746, 0.72, 19.665], [5.595, 4.259, 12.361], [3.882, 5.321, 15.201], [4.946, 0.291, 14.994], [9.64, 10.276, 17.888], [0.447, 6.977, 15.614], [9.343, 4.796, 17.929], [8.008, 5.064, 20.232], [6.558, 7.403, 21.372], [3.341, 9.559, 18.013], [4.744, 6.777, 15.714], [6.689, 1.232, 16.225], [8.892, 6.459, 15.604], [8.171, 3.815, 21.822], [0.982, 1.754, 20.125], [10.342, 7.378, 17.859], [8.177, 0.072, 23.964], [6.496, 8.638, 12.713], [3.895, 8.104, 14.244], [8.476, 8.842, 17.944]]}, "structure_after_r2SCAN": {"cell_angstrom": [10.5, 10.5, 33.0], "elements": "O Si O Si O O O O O O Si O Si O O O O Si O Si O O O Si O O Si O O O O Si Si Si O O Si O Si O O O O O O O Si Si Si O Si O Si Si O Si O O O O Si O Si Si O O O O O O Si O O Hf O O O O O O O Hf O O Hf O O Hf Hf Hf Hf O O O O O Hf O O O O O Hf O Hf Hf Hf O Hf O Hf Hf O O O Hf O Hf Hf O O O O Hf O O O O O O Hf O O Hf O O Hf O O Hf Hf O O O O O U O O O U O O U O O O O O U O O O O O O U O O O O U U O O O O U O O O O U U O U O O O O O U", "tags": "100011000101101101011011100110011111000111001110001001111000010000000100112112122211122211122211212112212121122112112112212212222112221121122211111111111111111111111111111111111111111111111111", "positions_angstrom": [[1.108, 3.183, 10.493], [8.499, 0.38, 6.652], [6.005, 5.307, 8.245], [9.253, 5.872, 7.188], [5.665, 0.653, 12.244], [7.0, 4.011, 10.164], [2.183, 1.842, 8.433], [8.112, 10.235, 8.096], [0.698, 2.908, 6.513], [6.349, 9.134, 9.828], [9.8, 2.844, 7.36], [3.867, 6.049, 11.481], [1.006, 1.856, 9.557], [5.594, 0.103, 7.626], [2.943, 3.719, 12.288], [7.608, 2.371, 12.041], [1.512, 9.627, 8.102], [7.187, 8.832, 11.233], [10.091, 1.973, 8.696], [9.311, 7.031, 10.019], [4.405, 3.954, 10.046], [7.318, 10.379, 5.64], [6.657, 1.18, 9.817], [4.182, 4.466, 11.575], [8.034, 10.236, 11.458], [7.854, 5.862, 6.355], [1.434, 7.113, 6.338], [0.362, 9.66, 12.581], [2.719, 8.076, 10.01], [1.994, 0.681, 6.073], [9.397, 4.352, 7.726], [0.396, 8.134, 12.067], [1.378, 0.415, 12.215], [1.373, 3.317, 12.092], [9.994, 6.966, 12.86], [8.002, 7.504, 10.826], [5.011, 2.874, 6.438], [5.503, 6.865, 6.137], [4.252, 7.87, 6.145], [9.695, 5.58, 10.627], [1.879, 7.516, 12.368], [1.214, 0.602, 10.578], [9.069, 6.907, 8.451], [4.816, 9.271, 5.429], [10.481, 8.06, 10.497], [10.668, 7.371, 21.747], [7.103, 3.887, 11.78], [2.5, 8.381, 8.494], [2.096, 2.129, 6.829], [8.59, 2.023, 6.63], [3.195, 7.495, 11.414], [5.71, 4.23, 5.856], [5.738, 3.947, 9.121], [9.682, 5.441, 12.238], [8.197, 4.821, 12.601], [7.01, 1.009, 11.402], [0.408, 4.494, 12.667], [1.685, 7.072, 7.958], [0.053, 6.23, 6.22], [9.991, 10.393, 6.346], [1.025, 9.971, 6.572], [7.003, 2.348, 15.166], [6.66, 10.376, 8.808], [6.28, 5.552, 6.644], [3.852, 8.416, 7.612], [5.303, 1.534, 5.556], [3.381, 3.003, 6.404], [5.571, 2.79, 7.982], [1.128, 8.597, 5.743], [2.822, 0.035, 12.815], [5.718, 0.02, 6.003], [2.946, 6.941, 5.652], [1.482, 5.156, 15.378], [6.176, 6.249, 19.505], [6.838, 8.774, 25.738], [6.446, 1.759, 18.048], [5.173, 2.125, 23.46], [6.836, 3.527, 25.74], [1.604, 2.096, 23.276], [8.588, 3.201, 27.551], [8.588, 8.452, 27.552], [5.086, 4.641, 26.033], [5.288, 7.39, 23.434], [1.969, 6.251, 19.319], [1.61, 3.175, 21.486], [10.337, 8.775, 25.735], [1.594, 0.758, 27.498], [8.586, 9.89, 26.025], [3.341, 1.006, 23.393], [5.06, 8.599, 21.819], [6.946, 0.644, 19.642], [10.34, 0.8, 25.544], [5.088, 0.758, 27.498], [3.334, 3.528, 25.74], [8.721, 4.891, 23.848], [1.008, 1.902, 12.797], [5.088, 9.889, 26.026], [4.929, 4.858, 23.768], [1.585, 3.199, 27.558], [3.87, 1.833, 18.861], [8.792, 2.016, 19.598], [6.837, 6.051, 25.549], [3.336, 7.305, 27.13], [8.453, 2.186, 23.485], [3.336, 2.052, 27.125], [6.944, 6.249, 23.369], [10.337, 2.054, 27.126], [0.103, 8.376, 15.477], [1.615, 8.737, 22.281], [1.583, 8.452, 27.552], [1.587, 4.639, 26.033], [10.35, 0.88, 23.385], [4.844, 7.679, 20.023], [3.34, 0.805, 25.538], [0.833, 3.855, 19.627], [3.222, 6.118, 23.428], [5.083, 3.199, 27.554], [8.83, 8.433, 21.489], [4.876, 3.722, 21.951], [10.34, 3.524, 25.739], [8.58, 0.762, 27.496], [1.594, 10.169, 23.884], [1.593, 6.011, 27.502], [1.586, 9.891, 26.025], [6.9, 1.924, 21.42], [3.342, 6.055, 25.546], [3.336, 8.779, 25.743], [10.337, 6.05, 25.548], [8.589, 6.01, 27.504], [8.325, 9.682, 19.967], [10.431, 6.143, 23.422], [6.835, 0.801, 25.54], [5.088, 8.448, 27.552], [6.838, 7.302, 27.13], [9.784, 3.212, 14.831], [8.611, 7.397, 23.323], [10.337, 7.307, 27.128], [3.341, 10.062, 22.001], [10.296, 9.897, 22.04], [6.835, 2.053, 27.123], [8.589, 4.64, 26.031], [5.087, 6.008, 27.508], [6.874, 4.46, 22.292], [5.092, 10.138, 23.862], [5.226, -0.162, 20.307], [3.246, 7.517, 21.968], [10.289, 2.014, 18.385], [4.867, 6.37, 17.916], [9.324, 7.378, 19.758], [7.538, 7.168, 18.067], [6.823, 0.798, 23.343], [10.171, 2.247, 21.778], [6.982, 9.861, 17.971], [3.139, 7.628, 18.56], [1.556, 4.923, 23.952], [8.842, 1.881, 16.916], [6.925, 4.955, 16.182], [2.652, 7.281, 16.66], [1.567, 7.443, 23.834], [4.748, 9.655, 13.399], [3.064, 4.648, 21.906], [10.446, 4.742, 21.816], [4.273, 8.618, 11.747], [6.252, 7.858, 15.852], [6.96, 9.662, 22.129], [2.123, 9.19, 20.022], [8.463, 4.028, 15.662], [3.508, 2.167, 21.547], [8.281, -0.646, 15.93], [5.373, 4.657, 20.27], [1.209, 1.889, 17.328], [10.336, 5.614, 19.249], [3.193, 0.428, 19.723], [5.61, 4.242, 12.36], [4.179, 5.117, 15.106], [5.321, 0.029, 15.064], [10.067, 9.935, 18.004], [0.778, 6.742, 15.37], [9.664, 4.298, 17.821], [8.383, 4.815, 20.185], [6.919, 7.148, 21.338], [3.751, 9.373, 18.054], [5.113, 6.52, 15.614], [7.002, 0.775, 16.318], [9.363, 5.85, 15.251], [8.597, 3.54, 21.774], [1.404, 1.482, 20.11], [10.437, 6.846, 17.639], [8.575, -0.24, 23.957], [6.52, 8.593, 12.685], [4.073, 7.97, 14.343], [8.763, 8.616, 17.833]]}, "run_times": ["melt and quench of 2 cells with the learned potential PET-MAD, 64 runs (192 atoms): 3,184 to 7,906 s each on 4 vCPUs (AMD EPYC, Intel Xeon).", "r²SCAN relaxation, 128 runs (192 atoms): 1,016 to 10,690 s each on 16 vCPUs (AMD EPYC, Intel Xeon).", "HSE06 single point, 4 runs (192 atoms): 844 to 1,442 s each on 16 vCPUs (AMD EPYC)."]}